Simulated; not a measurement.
{"formula": "Y6CN2S3", "space_group": "C2/m", "property": "plasma frequency and Fermi velocity", "method": {"name": "r²SCAN", "program": "The DFT code and BoltzTraP2 26.3.1", "known_error": "In our tests on 28 metals, its plasma frequencies missed the measured ones by 13% in the median and were mostly too high, most of all in the magnets Fe and FeSn, at 1.7 and 2.6 times the measured."}, "notes": ["BoltzTraP2 interpolated the bands from 286 irreducible k-points. The sums over the Fermi surface are at 300 K, without spin–orbit coupling. The plasma frequency is Drude's, unscreened. All electrons are taken to have one mean free path λ, which isn't calculated. Correlations that make electrons heavier are left out."], "structure": {"cell": {"a": 6.329, "b": 10.959, "c": 6.613, "beta": 108.63}, "sites": [["Y", "4i", 0.2636, 0, 0.7893], ["Y", "8j", 0.2373, 0.1669, 0.2112], ["C", "2a", 0, 0, 0], ["N", "4g", 0, 0.3334, 0], ["S", "2d", 0, 0.5, 0.5], ["S", "4h", 0, 0.1663, 0.5]], "relaxed_in": "r²SCAN", "starting_structure": "a calculated one from the Alexandria database"}, "values": {"plasma_frequency_eV": 4.12, "rms_fermi_velocity_1e5_m_per_s": 6.7, "resistivity_times_mean_free_path_1e-16_ohm_m2": 20.3, "lowest_plasma_frequency_eV": 3.53, "highest_plasma_frequency_eV": 4.46, "resistivity_times_mean_free_path_along_best_axis_1e-16_ohm_m2": 17.8, "resistivity_times_mean_free_path_along_worst_axis_1e-16_ohm_m2": 25.7}, "ground_state": {"method": "r²SCAN", "program": "dft", "energy_above_hull_meV_per_atom": 10, "magnetic_order": "none"}, "notes_on_the_results": {"notes": ["The plasma frequency is 4.46 eV along b, 4.30 at 10° from a and 3.53 at 10° from the normal to the ab plane, with a root mean square of 4.12. On their own k-mesh, these sums have 0.26 states per eV and atom at the Fermi level.", "The resistivity times λ is 17.8 × 10⁻¹⁶ Ω m² along b, 18.9 at 8° from a and 25.7 at 8° from the normal to the ab plane, with a harmonic mean of 20.3."]}, "run_times": {"this_property": ["r²SCAN single point with band energies, 3 runs (12 atoms, 216 k-points): from 10 s (bands at 107 k-points) to 17 s (bands at 320 k-points) on 16 vCPUs (AMD EPYC), summing to 44 s.", "BoltzTraP2, band interpolation and Boltzmann transport, 2 runs (12 atoms, 3 bands): 4 s (107 irreducible k-points) and 5 s (286 irreducible k-points) on 4 vCPUs (AMD EPYC).", "Together these used 12 vCPU-minutes."]}}